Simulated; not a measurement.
{"formula": "Hf2CuBi", "space_group": "P2_1/m", "property": "electric field gradients and quadrupole couplings", "method": {"name": "r²SCAN", "program": "dft", "known_error": "In our tests on 74 crystals, 83 quadrupole couplings of various elements lay typically 10% from the measured ones, and within 25% four times in five, though small ones can be far off."}, "notes": ["The gradients are for atoms at rest. Vzz is the tensor's principal value of largest size. A coupling is the size of eQVzz/h, for the isotope's tabulated quadrupole moment Q (Stone, IAEA, INDC(NDS)-0833, 2021, and for Bi arXiv:2503.19488). A site's number counts its element's sites in the structure's order. The gradients are calculated with harder PAW data than usual, which can change the gradients at elements other than Bi by about a tenth.", "Spin–orbit coupling is left out, which can move the gradients at and beside Hf and Bi. In our tests it moved some heavy elements' by next to nothing, and Bi's in Bi₂Se₃ by over half."], "caution": "Some of these results are doubtful; see the notes after them.", "values": {"sites": {"Hf1": {"Vzz_1e21_V_per_m2": 16.0, "asymmetry": 0.34, "isotope": "177Hf", "quadrupole_coupling_size_MHz": 1303, "highest_NQR_line_MHz": 276}, "Hf2": {"Vzz_1e21_V_per_m2": 3.26, "asymmetry": 0.22, "isotope": "177Hf", "quadrupole_coupling_size_MHz": 266, "highest_NQR_line_MHz": 56.6}, "Cu": {"Vzz_1e21_V_per_m2": -5.13, "asymmetry": 0.0, "isotope": "63Cu", "quadrupole_coupling_size_MHz": 27.3, "highest_NQR_line_MHz": 13.7}, "Bi": {"Vzz_1e21_V_per_m2": -10.1, "asymmetry": 0.79, "Vzz_axis": "at 80° to its shortest bond (to Cu)", "isotope": "209Bi", "quadrupole_coupling_size_MHz": 103, "highest_NQR_line_MHz": 16.3}}}, "structure": {"cell": {"a": 5.821, "b": 3.868, "c": 7.742, "beta": 108.39}, "sites": [["Hf", "2e", 0.166, 0.25, 0.4097], ["Hf", "2e", 0.777, 0.25, 0.9444], ["Cu", "2e", 0.1156, 0.25, 0.7808], ["Bi", "2e", 0.5972, 0.25, 0.282]], "relaxed_in": "r²SCAN", "starting_structure": "a calculated one from the Alexandria database"}, "ground_state": {"method": "r²SCAN", "program": "dft", "energy_above_hull_meV_per_atom": 74, "magnetic_order": "none"}, "notes_on_the_results": {"notes": ["By Löwdin's projections, Bi's p orbital along the axis of Vzz holds 1.30 electrons, and the two across it 1.26 each on average. These counts move charge from anions to cations, so they compare only between sites with like neighbours, and to about 0.03 electron. In our tests an imbalance of under 0.2 electron followed the gradient poorly.", "At Hf1, Hf2 and Cu, a coarser mesh of k-points may change the gradient by up to a quarter, or by 0.04 × 10²¹ V/m² where it is small."]}, "run_times": {"this_property": ["r²SCAN single point with electric field gradients, 2 runs (8 atoms, 800 eV cutoff): 57 s (1,134 k-points) and 3.8 min (2,376 k-points) on 16 vCPUs.", "r²SCAN single point (8 atoms, 540 k-points): 25 s on 16 vCPUs (Intel Xeon).", "Together these used 83 vCPU-minutes."]}}